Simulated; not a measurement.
{"formula": "Lu2TiO5", "space_group": "C2/c", "property": "orbital make-up of the electronic states", "method": {"name": "r²SCAN, with Löwdin's projections of the states", "program": "our DFT code", "known_error": "In our tests on 61 crystals, our DFT code and VASP agreed within 0.05 eV on a centre and 1 point on a share nine times in ten, but another choice of orbitals often changes a share by 10 to 60% of itself, and typically moves a centre by 0.1 eV, or by 0.3 for an early metal's d and 0.7 for a metal's p."}, "notes": ["Our DFT code projects the states on free atoms' orbitals, made orthogonal by Löwdin's method, and our own script averages over energy, so counts and shares are approximate.", "A shell's centre is the mean energy of the middle 80% of its filled states, over all its element's atoms, and its marks are the means around their 10% and 90% points. Its count includes its share of the bonds, so a formally empty shell has one too.", "What a shell has below the lowest energy that is counted, as in the 2s bands of N, O and F, is left out, so its count can be short.", "Energies are from the valence-band top, and states are counted down to −12 eV. A shell may have gaps between its marks, so its centre is a mean and needn't be a level. Weight in a distant band can pull a mark far out, and the centre too.", "The shares of the highest filled and the lowest empty state are means over any states that are degenerate with them. Those within 0.3 eV can differ, since a flatter band nearby can outweigh that state.", "The rest of the states lies in shells that aren't named, such as most elements' outer s, or in no orbital, as between the atoms. Most metals' empty p shells aren't projected on, so their neighbours' counts and shares take in part of that weight.", "The d shell of Lu is wide enough to take in part of the neighbours' states, so its weight in the filled states can be too high.", "r²SCAN puts Lu's filled 4f levels too high, so their centre is too shallow, and their share of the highest filled states can be too high.", "These states are calculated without spin–orbit coupling, which would split Lu 4f.", "The remaining notes are on the crystal's structure and ground state.", "In a wide-gap oxide of Ti, V, Nb, Ta, Mo or W, the gap in r²SCAN is typically 0 to 15% below the measured edge of absorption, by our tests."], "caution": "The crystal's structure or ground state is in some doubt; see the notes after the results.", "structure": {"cell": {"a": 11.428, "b": 5.192, "c": 7.387, "beta": 113.73}, "sites": [["Lu", "8f", 0.1395, 0.489, 0.2552], ["Ti", "4a", 0, 0, 0], ["O", "4e", 0, 0.169, 0.25], ["O", "8f", 0.0741, 0.3188, 0.9584], ["O", "8f", 0.1704, 0.1501, 0.6405]], "relaxed_in": "r²SCAN", "starting_structure": "a calculated one from the Alexandria database"}, "values": {"filled_shells": {"Lu 5d": {"electrons_per_atom": 1.2, "centre_eV": -2.66, "lower_mark_eV": -4.0, "upper_mark_eV": -1.0}, "Lu 4f": {"electrons_per_atom": 14.0, "centre_eV": -1.62, "lower_mark_eV": -2.1, "upper_mark_eV": -1.1}, "Ti 3d": {"electrons_per_atom": 1.9, "centre_eV": -3.1, "lower_mark_eV": -4.1, "upper_mark_eV": -1.2}, "O 2p": {"electrons_per_atom": 4.9, "centre_eV": -2.13, "lower_mark_eV": -3.8, "upper_mark_eV": -0.4}}, "shares_within_0.3_eV_of_the_valence_band_top_percent": {"O 2p": 81, "Lu 4f": 14, "Lu 5d": 2, "Ti 3d": 1, "the rest": 2}, "shares_within_0.3_eV_of_the_conduction_band_bottom_percent": {"Ti 3d": 82, "O 2p": 10, "Lu 5d": 6, "the rest": 2}, "shares_of_the_highest_filled_state_percent": {"O 2p": 80, "Lu 4f": 17, "Lu 5d": 1, "Ti 3d": 1, "the rest": 1}, "shares_of_the_lowest_empty_state_percent": {"Ti 3d": 80, "O 2p": 11, "Lu 5d": 7, "the rest": 1}}, "ground_state": {"method": "r²SCAN", "program": "our DFT code", "energy_above_hull_meV_per_atom": 65, "magnetic_order": "none"}, "notes_on_the_results": {"notes": ["The remaining notes are on the crystal's structure and ground state.", "The crystal lies 65 meV per atom above another structure of this formula, one from the Materials Project in space group Pnma."]}, "run_times": {"this_property": ["Our DFT code, r²SCAN single point with density of states (16 atoms, 144 k-points, 1,152-point k-mesh for the density of states): 47 s on 16 vCPUs (AMD EPYC)."]}}